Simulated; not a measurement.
{"formula": "C24H42As2Cl2Pd", "space_group": "P-1", "property": "refractive index and optical absorption", "method": {"name": "r²SCAN+rVV10 by independent particles, moved to HSE06's gap, without excitons, local fields, phonons or spin–orbit coupling", "program": "dft", "known_error": "In our tests on three crystals of molecules or rare-gas atoms the refractive index was 6 to 9% too high, partly because their relaxed cells are denser than the measured ones."}, "notes": ["If this gap lies between the filled and the empty d levels of Pd, excitations within that shell can absorb light far below it.", "The onsets rest on HSE06's gap, which is too narrow in such crystals, and leave out excitons, which lower a real edge and so take back much of that error, or reverse it. In our two tests, that gap lay 0.3 and 0.4 eV above the measured edge of absorption.", "Coordinates of k are in the reciprocal axes of the conventional cell.", "The remaining notes are on the crystal's structure and ground state.", "In a crystal of molecules, the gap in r²SCAN+rVV10 was typically 35 to 45% narrower than by G₀W₀ in our tests."], "structure": {"cell": {"a": 7.835, "b": 9.197, "c": 9.991, "alpha": 69.11, "beta": 82.23, "gamma": 76.94}, "sites": [["Pd", "1a", 0, 0, 0], ["C", "2i", 0.0785, 0.1358, 0.2725], ["C", "2i", 0.0974, 0.6665, 0.3369], ["C", "2i", 0.2068, 0.5557, -0.0046], ["C", "2i", 0.2187, 0.5303, 0.4314], ["C", "2i", 0.2313, 0.0115, 0.3395], ["C", "2i", 0.2768, 0.5531, 0.558], ["C", "2i", 0.2683, 0.393, 0.4064], ["C", "2i", 0.2745, 0.9853, 0.472], ["C", "2i", 0.3356, 0.6638, 0.9611], ["C", "2i", 0.3396, 0.9215, 0.2491], ["C", "2i", 0.3935, 0.7343, 0.8266], ["C", "2i", 0.394, 0.6907, 0.085], ["As", "2i", 0.2047, 0.8172, 0.1707], ["H", "2i", -0.0186, 0.0855, 0.2423], ["H", "2i", 0.0074, 0.6283, 0.288], ["H", "2i", 0.0172, 0.7406, 0.3956], ["H", "2i", 0.0122, 0.1978, 0.3455], ["H", "2i", 0.0835, 0.6041, 0.0443], ["H", "2i", 0.1213, 0.221, 0.1721], ["H", "2i", 0.1625, 0.5808, 0.6273], ["H", "2i", 0.1765, 0.5382, 0.8994], ["H", "2i", 0.1994, 0.0521, 0.5378], ["H", "2i", 0.2237, 0.3752, 0.3163], ["H", "2i", 0.2592, 0.4397, 0.0719], ["H", "2i", 0.3635, 0.4475, 0.6218], ["H", "2i", 0.3529, 0.2931, 0.4773], ["H", "2i", 0.344, 0.6535, 0.525], ["H", "2i", 0.3492, 0.7136, 0.738], ["H", "2i", 0.3886, 0.8985, 0.518], ["H", "2i", 0.3951, 1.0006, 0.151], ["H", "2i", 0.4479, 0.8329, 0.3058], ["H", "2i", 0.4349, 0.579, 0.1716], ["H", "2i", 0.4844, 0.8149, 0.8007], ["H", "2i", 0.5005, 0.7572, 0.0537], ["Cl", "2i", 0.2232, 0.139, 0.8922]], "relaxed_in": "r²SCAN+rVV10", "starting_structure": "a measured one from the Crystallography Open Database"}, "values": {"refractive_index_at_long_wavelengths": 1.78, "electronic_permittivity": 3.17, "refractive_index_at_589_nm": 1.83, "refractive_index_at_589_nm_by_polarisation": {"at 21° from a": 1.76, "at 30° from b": 1.8, "at 41° from c": 1.94}, "birefringence_at_long_wavelengths": 0.141, "birefringence_at_589_nm": 0.184, "abbe_number": 19, "onset_of_direct_absorption_at_1_per_μm_eV": 3.62, "onset_above_band_gap_eV": 0.07, "onset_of_direct_absorption_at_10_per_μm_eV": 3.67, "direct_absorption_at_589_nm_per_μm": 0, "efficiency_of_an_ideal_solar_cell_0.5_μm_thick_by_direct_absorption_percent": 0.9}, "ground_state": {"method": "r²SCAN+rVV10", "program": "dft", "energy_above_hull_meV_per_atom": 130, "magnetic_order": "none"}, "notes_on_the_results": {"notes": ["Every transition is moved up by 0.96 eV, which makes the least direct gap 3.56 eV, as in HSE06. That is also its band gap, to within 0.02 eV.", "The transition across r²SCAN+rVV10's least direct gap, at the zone-boundary point k = (0, 0.5, 0.5), is forbidden or nearly so: its Kane energy 2|p|²/m is under 0.01 eV. The first transition at that point whose mean Kane energy is 1 eV or more lies 0.19 eV higher.", "Some polarisation reaches 1 per μm at 3.58 eV, and each has done so by 4.16 eV. But they don't all reach it at once until 5.32 eV.", "Up to 11 eV, the mean ε₂, smoothed by 0.1 eV, has peaks of 2.5 at 3.8 eV and 4.9 at 5.8 eV."]}, "run_times": {"this_property": ["HSE06 single point with band energies (71 atoms, 18 k-points, bands at 6 k-points): 66 s on 32 vCPUs (Intel Xeon).", "r²SCAN+rVV10 single point with independent-particle optics (71 atoms, 30 k-points, 269 bands, k·p interpolation between the k-points): 70 s on 16 vCPUs (Intel Xeon).", "r²SCAN+rVV10 single point with independent-particle optics (71 atoms, 30 k-points, 1 k-point for the optics, 102 empty bands): 44 s on 16 vCPUs (AMD EPYC).", "Together these used 66 vCPU-minutes."]}}